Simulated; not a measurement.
{"material": "amorphous Si₇₀La₂₁B₉ oxynitride with 41% N", "family": "silicate glasses and oxynitrides", "design": {"base": "Si", "second": "B", "second_percent": 9, "third": "La", "third_percent": 21, "fourth": null, "fourth_percent": 0, "nitrogen": 41}, "nominal_atomic_percent": {"B": 3.55, "La": 8.28, "N": 24.83, "O": 35.73, "Si": 27.61}, "method": "One cell of this glass, which learned potentials quenched from the melt and DFT then relaxed. One cell's values scatter about the glass's. Springs kept the hot anions from pairing. So fast a quench leaves more disorder than a real glass has, and the composition may really crystallise or unmix. VASP then calculated the cells in r²SCAN+rVV10 at one k-point, without spin. A cell counts as relaxed if no force is over 0.15 eV/Å. A learned potential proposes how the ions follow a strain or a field, and directions in which it slides are pinned. That can leave one cell's modulus a fifth too high. The moduli are Voigt's averages, an upper bound. Neighbours are counted within 1.32 times the cation's usual distance to its three nearest anions, and their means are over the cations. The mean bond length averages each kind of bond's median. The formation energy is from the elements' crystals and molecules, whose runs had their own cutoff and k-meshes, with no correction. The electrons' responses are plain r²SCAN's. The spectrum is of independent electrons on a finer mesh, with the empty bands raised by HSE06's shift. Tauc's line is fitted where α is 30,000 to 200,000 per cm, and no gap is given where it ends well below the cells' lowest transitions. The index is at 633 nm, from ε∞ in a finite field, with that spectrum's dispersion.", "check_against_measurements": {"summary": "Against measurements on dense films and bulk glasses of oxides and oxynitrides, this method's mean error, and its root-mean-square error in a change, were: density 1% low and 5% (45 cases); Young's modulus 18% low and 21% (29 cases); index 1% high and 3% (34 cases); dielectric constant κ 3% low and 37% (76 cases); Tauc gap 13% low and 23% (31 cases, and 1 with no value). Over amorphous materials of all sorts, they were 1% high and 2% for 50 bond lengths, and 1% high and 13% for 53 coordination numbers. No formation energy or thermal conductivity was compared.", "properties": {"density": {"bar": "met", "least_change_taken_as_resolved": "12%"}, "Young's modulus": {"bar": "missed, with an error in a change of 21% (23% among films), against a bar of 11% and 64% for predicting no change", "least_change_taken_as_resolved": "26%"}, "refractive index": {"bar": "missed, with an error in a change of 4.1% among films, against a bar of 3.5% and 19% for predicting no change", "least_change_taken_as_resolved": "7%"}, "dielectric constant κ": {"bar": "missed, with an error in a change of 37% (45% among films), against a bar of 15% and 90% for predicting no change", "least_change_taken_as_resolved": "57%"}, "Tauc gap": {"bar": "missed, with an error in a change of 23%, against a bar of 9% and 39% for predicting no change", "least_change_taken_as_resolved": "26%"}, "mean bond length": {"bar": "missed, with an error in a change of 2.7% among films, against a bar of 2% and 22% for predicting no change", "least_change_taken_as_resolved": "4%"}, "mean coordination number": {"bar": "missed, with an error in a change of 13% (15% among films), against a bar of 10% and 69% for predicting no change", "least_change_taken_as_resolved": "17%"}}}, "atoms_in_the_cell": {"B": 3, "La": 8, "N": 25, "O": 35, "Si": 28}, "density_g_per_cm3": 3.668, "youngs_modulus_gpa": 114.611, "mean_coordination": 4.538, "mean_bond_length_angstrom": 1.959, "formation_energy_ev_per_atom": -2.269, "bulk_modulus_gpa": 88.635, "shear_modulus_gpa": 44.613, "failures": [], "structure_from_the_learned_potential": {"cubic_cell_side_angstrom": 10.881, "positions_angstrom": {"B": [[1.587, 9.109, 10.796], [1.236, 9.663, 6.616], [3.85, 5.136, 3.434]], "La": [[4.741, 5.323, 10.573], [10.784, 1.478, 5.949], [3.986, 9.618, 9.028], [6.864, 3.433, 7.034], [6.872, 8.736, 2.564], [6.025, 1.003, 0.395], [0.152, 9.225, 3.34], [7.935, 4.16, 1.08]], "N": [[5.835, 3.427, 0.495], [9.994, 2.333, 2.278], [6.244, 1.887, 5.339], [8.723, 2.623, 4.818], [1.291, 6.338, 8.276], [2.519, 5.078, 4.15], [6.033, 7.659, 6.747], [2.022, 2.929, 6.298], [0.685, 8.09, 10.726], [4.641, 1.823, 2.463], [9.689, 6.607, 9.535], [4.094, 4.734, 2.103], [9.932, 10.392, 1.782], [7.409, 5.965, 10.343], [6.997, 9.443, 4.872], [1.589, 9.992, 5.289], [6.568, 3.732, 3.223], [8.29, 10.314, 7.335], [8.252, 8.605, 0.519], [3.704, 0.388, 0.042], [2.896, 10.521, 2.921], [5.409, 10.528, 6.924], [7.505, 1.12, 2.699], [9.909, 1.517, 8.262], [1.415, 2.028, 0.37]], "O": [[8.452, 0.668, 0.309], [0.259, 3.598, 4.566], [2.468, 7.968, 3.704], [1.23, 5.347, 10.398], [2.468, 1.381, 8.683], [2.008, 8.761, 7.385], [4.863, 5.621, 4.261], [1.527, 10.305, 10.05], [9.768, 9.973, 9.65], [4.448, 2.196, 7.216], [9.634, 10.207, 4.896], [2.25, 2.351, 3.68], [9.514, 6.315, 1.253], [2.922, 3.971, 8.703], [3.802, 0.762, 4.995], [1.134, 6.936, 5.658], [0.425, 6.648, 3.186], [2.752, 8.917, 0.711], [9.953, 3.179, 10.718], [8.621, 3.956, 8.819], [5.412, 5.165, 7.977], [4.486, 7.333, 9.068], [7.272, 5.78, 5.093], [7.998, 5.889, 7.459], [9.358, 4.814, 3.195], [5.149, 9.683, 1.539], [4.349, 8.999, 4.973], [3.517, 6.687, 6.731], [8.759, 7.911, 5.989], [6.806, 6.362, 2.514], [0.304, 3.781, 8.432], [6.86, 1.579, 8.405], [0.127, 10.225, 7.27], [6.215, 10.17, 9.389], [0.541, 4.385, 1.734]], "Si": [[10.497, 5.574, 2.282], [0.24, 2.899, 1.034], [6.407, 5.386, 3.739], [7.218, 2.198, 4.01], [7.523, 6.891, 6.273], [1.75, 6.57, 4.203], [8.432, 5.614, 8.997], [4.986, 1.12, 6.041], [8.431, 9.55, 5.759], [1.998, 7.141, 7.027], [2.202, 0.963, 10.321], [9.948, 2.952, 9.084], [2.918, 2.622, 7.667], [9.766, 3.306, 3.724], [8.988, 0.942, 1.947], [0.491, 6.786, 9.792], [3.444, 1.262, 3.435], [6.781, 0.014, 8.043], [5.127, 3.382, 2.098], [4.895, 6.652, 7.629], [9.73, 10.728, 8.254], [3.612, 10.163, 1.358], [1.497, 4.757, 8.903], [1.907, 3.553, 4.74], [5.694, 9.146, 5.868], [2.946, 9.486, 4.348], [8.666, 7.084, 0.002], [9.183, 9.988, 0.274]]}}, "structure_relaxed_by_dft": {"cubic_cell_side_angstrom": 10.874, "positions_angstrom": {"B": [[1.575, 9.114, 10.794], [1.218, 9.669, 6.601], [3.861, 5.139, 3.438]], "La": [[4.702, 5.3, 10.583], [10.794, 1.48, 5.938], [3.975, 9.588, 9.032], [6.863, 3.434, 7.044], [6.884, 8.758, 2.582], [6.049, 0.992, 0.38], [0.113, 9.181, 3.342], [7.954, 4.168, 1.067]], "N": [[5.86, 3.418, 0.493], [10.016, 2.328, 2.285], [6.253, 1.892, 5.345], [8.732, 2.604, 4.812], [1.287, 6.354, 8.276], [2.525, 5.081, 4.141], [6.014, 7.636, 6.736], [2.003, 2.917, 6.289], [0.663, 8.1, 10.737], [4.66, 1.821, 2.456], [9.677, 6.6, 9.556], [4.125, 4.735, 2.114], [9.974, 10.39, 1.77], [7.387, 5.983, 10.358], [6.973, 9.439, 4.878], [1.568, 10.008, 5.278], [6.588, 3.721, 3.218], [8.265, 10.31, 7.326], [8.252, 8.624, 0.542], [3.714, 0.381, 0.025], [2.908, 10.525, 2.905], [5.395, 10.519, 6.922], [7.514, 1.097, 2.694], [9.901, 1.525, 8.238], [1.458, 2.075, 0.345]], "O": [[8.474, 0.669, 0.318], [0.269, 3.607, 4.561], [2.453, 7.977, 3.684], [1.23, 5.347, 10.393], [2.483, 1.366, 8.659], [2.006, 8.774, 7.373], [4.882, 5.595, 4.272], [1.509, 10.323, 10.061], [9.748, 9.959, 9.624], [4.452, 2.218, 7.194], [9.607, 10.188, 4.879], [2.26, 2.355, 3.662], [9.496, 6.352, 1.284], [2.903, 3.966, 8.679], [3.81, 0.762, 4.982], [1.119, 6.947, 5.646], [0.419, 6.635, 3.195], [2.77, 8.911, 0.678], [9.951, 3.148, 10.715], [8.593, 3.95, 8.849], [5.399, 5.143, 7.941], [4.444, 7.299, 9.053], [7.284, 5.724, 5.127], [7.988, 5.878, 7.478], [9.345, 4.81, 3.194], [5.154, 9.665, 1.525], [4.32, 8.982, 4.973], [3.494, 6.671, 6.711], [8.74, 7.899, 5.983], [6.84, 6.385, 2.561], [0.279, 3.8, 8.426], [6.837, 1.567, 8.432], [0.107, 10.222, 7.256], [6.207, 10.13, 9.386], [0.527, 4.396, 1.718]], "Si": [[10.48, 5.578, 2.282], [0.258, 2.898, 1.032], [6.433, 5.368, 3.754], [7.227, 2.178, 4.009], [7.51, 6.87, 6.284], [1.756, 6.575, 4.2], [8.414, 5.617, 9.017], [4.989, 1.121, 6.035], [8.406, 9.54, 5.76], [1.983, 7.152, 7.018], [2.215, 0.972, 10.305], [9.929, 2.949, 9.078], [2.919, 2.617, 7.65], [9.77, 3.305, 3.726], [9.009, 0.936, 1.954], [0.489, 6.793, 9.798], [3.457, 1.263, 3.419], [6.76, 0.002, 8.041], [5.158, 3.378, 2.1], [4.873, 6.629, 7.607], [9.705, 10.729, 8.235], [3.618, 10.158, 1.346], [1.485, 4.766, 8.887], [1.918, 3.553, 4.732], [5.668, 9.13, 5.865], [2.927, 9.501, 4.338], [8.649, 7.101, 0.018], [9.209, 9.98, 0.27]]}}, "run_times": ["melt and quench on the learned potential PET-MAD-S 1.6 (with VASP's single points, to correct its pressure), 6 runs (99 to 104 atoms): 4,836 to 9,850 s each on 4 vCPUs (AMD EPYC, Intel Xeon).", "r²SCAN+rVV10 relaxation in VASP, 6 runs (99 to 104 atoms): 398 to 1,307 s each on 16 vCPUs (AMD EPYC).", "r²SCAN response to a field in VASP, 4 runs (99 to 104 atoms): 1,143 to 3,416 s each on 16 vCPUs (AMD EPYC, Intel Xeon).", "r²SCAN+rVV10 force constants in VASP, 4 runs (99 to 104 atoms): 534 to 1,429 s each on 16 vCPUs (AMD EPYC, Intel Xeon).", "r²SCAN+rVV10 elastic constants in VASP, 6 runs (99 to 104 atoms): 1,136 to 1,388 s each on 16 vCPUs (AMD EPYC, Intel Xeon).", "HSE06 levels in VASP, 4 runs (99 to 104 atoms): 114 to 278 s each on 16 vCPUs (AMD EPYC, Intel Xeon).", "r²SCAN optical spectrum in VASP, 4 runs (99 to 104 atoms): 421 to 641 s each on 16 vCPUs (AMD EPYC, Intel Xeon)."]}